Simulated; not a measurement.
{"formula": "CsKMnCl4", "space_group": "P2_1/m", "property": "band gap", "method": {"name": "HSE06, without phonons or spin–orbit coupling", "program": "dft"}, "notes": ["Excitations within a partly filled d shell can absorb light far below this gap.", "The remaining notes are on the crystal's structure and ground state.", "r²SCAN+U+rVV10 can choose the wrong magnetic order, or give one to a crystal that really has none."], "caution": "The crystal's structure or ground state is in some doubt; see the notes after the results.", "values": {"band_gap_eV": 5.34, "gap_type": "direct", "valence_top_at": "Γ", "conduction_bottom_at": "Γ", "least_direct_gap_eV": 5.34, "sizes_of_the_largest_moments_within_atomic_spheres_μB": {"Mn": 4.28}}, "structure": {"cell": {"a": 6.453, "b": 7.185, "c": 10.01, "beta": 113.35}, "sites": [["Cs", "2e", 0.1567, 0.25, 0.4061], ["K", "2e", 0.3124, 0.25, 0.9737], ["Mn", "2e", 0.6769, 0.25, 0.7873], ["Cl", "2e", 0.9046, 0.25, 0.6562], ["Cl", "2e", 0.877, 0.25, 0.0427], ["Cl", "4f", 0.5594, 0.4884, 0.2624]], "relaxed_in": "r²SCAN+U+rVV10 (U = 1.7 eV on Mn)", "starting_structure": "a calculated one from the Alexandria database"}, "ground_state": {"method": "r²SCAN+U+rVV10", "program": "dft", "energy_above_hull_meV_per_atom": 53, "band_gap_eV": 4.6, "magnetic_order": "antiferromagnetic"}, "notes_on_the_results": {"notes": ["The remaining notes are on the crystal's structure and ground state.", "The crystal's relaxation moved far from the starting structure."], "on_the_method": {"known_error": "We have no test on such salts of divalent manganese, and in our tests on ten ionic halides without moments, to which it gave 4 to 6 eV, HSE06 was 1.1 to 2.6 eV narrower than the measured band gap."}}, "run_times": {"this_property": ["HSE06 single point with band energies (14 atoms, 12 k-points, bands at 6 k-points, spin-polarised): 26 s on 16 vCPUs (Intel Xeon)."]}}